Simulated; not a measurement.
{"formula": "Na2BeGe2O6", "space_group": "Fdd2", "property": "effective masses", "method": {"name": "r²SCAN without spin–orbit coupling or phonons, as the bare bands' conductivity masses, averaged over each edge's carriers at 300 K", "program": "The DFT code and BoltzTraP2 26.3.1", "known_error": "We have no test on bands as narrow as its holes', whose masses depend strongly on the functional, and whose real carriers often hop as small polarons, while in our tests the electrons' masses of 12 semiconductors were 8% off HSE06's."}, "notes": ["A carrier's mass is the harmonic mean over directions.", "The distance to the next band is the least at one k-point, among the states within 0.1 eV of the edge.", "A density-of-states mass gives the effective density of states at 300 K, and can lie under the conductivity mass where a band isn't parabolic.", "The remaining notes are on the crystal's structure and ground state.", "The gap in r²SCAN is typically 20 to 30% too narrow, by our tests."], "values": {"electron_mass_mₑ": 0.46, "electron_masses_by_direction_mₑ": {"along b": 0.45, "along c": 0.46, "along a": 0.47}, "electron_density_of_states_mass_mₑ": 0.46, "effective_density_of_conduction_states_at_300_K_per_cm3": 7.7e+18, "conduction_bottom_at": "Γ", "distance_to_the_next_conduction_band_eV": 1.23, "hole_mass_mₑ": 15, "hole_masses_by_direction_mₑ": {"along b": 11, "along a": 17, "along c": 20}, "hole_density_of_states_mass_mₑ": 7.2, "effective_density_of_valence_states_at_300_K_per_cm3": 4.8e+20, "valence_top_at": "Γ", "distance_to_the_next_valence_band_eV": 0.0}, "structure": {"cell": {"a": 7.108, "b": 21.506, "c": 21.531}, "sites": [["Na", "8a", 0, 0, 0], ["Na", "8a", 0, 0, 0.3669], ["Na", "16b", 0.0108, 0.1721, 0.8849], ["Na", "16b", 0.0141, 0.1578, 0.5231], ["Be", "8a", 0, 0, 0.2248], ["Be", "16b", 0.0149, 0.1688, 0.6811], ["Ge", "8a", 0, 0, 0.513], ["Ge", "8a", 0, 0, 0.8586], ["Ge", "16b", 0.0056, 0.1849, 0.3719], ["Ge", "16b", 0.0122, 0.1488, 0.0307], ["O", "16b", 0.0301, 0.4042, 0.593], ["O", "16b", 0.0299, 0.4351, 0.3082], ["O", "16b", 0.047, 0.4328, 0.9719], ["O", "16b", 0.0475, 0.2648, 0.1497], ["O", "16b", 0.0496, 0.2591, 0.8126], ["O", "16b", 0.0616, 0.2287, 0.4365], ["O", "16b", 0.0667, 0.0551, 0.2731], ["O", "16b", 0.0702, 0.1167, 0.6267], ["O", "16b", 0.0749, 0.1055, 0.9668]], "relaxed_in": "r²SCAN", "starting_structure": "a calculated one from the Materials Project"}, "ground_state": {"method": "r²SCAN", "program": "dft", "energy_above_hull_meV_per_atom": 0, "magnetic_order": "none"}, "run_times": {"this_property": ["r²SCAN single point with band energies, 5 runs (66 atoms, 24 k-points): from 27 s (bands at 20 k-points) to 8.2 min (bands at 320 k-points) on 16 vCPUs, summing to 20 min.", "BoltzTraP2, band interpolation and Boltzmann transport (66 atoms, 17 bands, 175 irreducible k-points): 4 s on 4 vCPUs (AMD EPYC).", "Together these used 5.3 vCPU-hours."]}}